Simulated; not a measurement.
{"formula": "MnGaGe", "space_group": "P4/nmm", "property": "dilute substitutional solute", "of": {"solute": "In"}, "method": {"name": "r²SCAN supercell, relaxed in a fixed cell and corrected for its strain", "program": "dft", "known_error": "In pure non-magnetic metals, plain r²SCAN missed 22 measured heats of solution by 0.13 eV on average and up to 0.5, 32 changes of volume by 0.6 Å³ and up to 3.8, with transition metals' the worst, and 18 bindings with a vacancy by 0.07 eV and up to 0.2, and all three heats at saturation were 0.3 to 0.7 eV too high; no compound was checked; no magnet was checked in this functional."}, "notes": ["One atom of In took the place of one of Ga or Ge or Mn in an antiferromagnetic supercell of 48 atoms that repeats every 10.0 Å, and the atoms were relaxed in the fixed cell. Each of three unlike sites was calculated.", "The remaining notes are on the crystal's structure and ground state.", "r²SCAN can give a metal moments that are too large, or that the real one lacks, and can choose the wrong order.", "r²SCAN's large moments on Mn made several metals' volumes over 5% too large in our tests."], "values": {"replaces": "Ga", "heat_of_solution_from_its_element_eV": 0.19, "chemical_potential_of_the_replaced_atom_for_that_heat_from_its_element_eV": -0.16, "heat_of_solution_at_saturation_eV": 0.19, "change_of_volume_Å3_per_solute_atom": 9.2}, "structure": {"origin_choice": 2, "cell": {"a": 4.055, "c": 5.904}, "sites": [["Mn", "2a", 0.75, 0.25, 0], ["Ga", "2c", 0.25, 0.25, 0.2995], ["Ge", "2c", 0.25, 0.25, 0.7227]], "relaxed_in": "r²SCAN", "starting_structure": "a calculated one from the Materials Project"}, "ground_state": {"method": "r²SCAN", "program": "dft", "energy_above_hull_meV_per_atom": 41, "magnetic_order": "antiferromagnetic"}, "notes_on_the_results": {"notes": ["Its heat of solution on Ga is 0.19 eV, counted from tetragonal In (space group I4/mmm). By these energies the host lies above a mixture of other phases, and so can't grow in equilibrium. The conditions that those would set stand in for its growth, and of them the one that favours the solute most is taken, with a chemical potential, counted from the element at 0 K, of −0.16 eV for Ga, in equilibrium with elemental Ge, solid MnGa from the Materials Project and solid Mn₅Ge₃ from the Materials Project. The heat would be 0.48 eV on Ge and 1.21 eV on Mn, in the growth that favours each. So those differences needn't be site preferences. The In prefers the site of Ga to that of Ge by 0.29 eV where the host is grown poorest in Ga, and the site of Ga to that of Ge by 0.20 eV where it is poorest in Ge or Mn. None of the compounds of In that were calculated would form first in that growth, so the heat at saturation is the same. The higher the heat at saturation, the less dissolves. The host lies 41 meV per atom above its competing phases of other formulas, and is taken as level with them for the chemical potentials, which is a convention: setting them by the host and some of those phases could move a heat by many times that much.", "With the In on Ga, relaxing moves the nearest atoms: 5 Ge by 0.04 to 0.18 Å outwards; 4 Mn by 0.05 Å outwards. The In ends 0.10 Å off the site, and as nearest neighbours has 5 Ge at 2.58 to 2.91 Å and 4 Mn at 2.80 Å. By the cell's stress and the host's bulk modulus, each atom of In would swell the crystal by 9.2 Å³, or 57% of a mean atom's volume. For the fixed cell's strain, 0.02 eV has been taken off its energy there. The In has next to no moment.", "On Ge the In would change the volume by +7.7 Å³, and has 5 Ga at 2.57 to 2.87 Å and 4 Mn at 2.77 Å. On Mn it would change the volume by +15.5 Å³, and has 4 Mn at 2.82 Å, 4 Ge at 2.82 Å and 4 Ga at 2.88 Å.", "No site between the atoms was calculated. Each cell was relaxed again after the In had been pushed 0.3 Å off its place, so that no symmetry could hold it. That gained no more than 0.02 eV. A lower form may still have been missed. Zero-point motion and the entropy of vibrations are left out."]}, "run_times": {"this_property": ["Choice of a supercell: 3 s on 16 vCPUs (AMD EPYC).", "r²SCAN single point (6 atoms, 1,536 k-points, spin-polarised): 45 s on 4 vCPUs (AMD EPYC).", "r²SCAN single point, 2 runs (6 atoms, 1,536 k-points, spin-polarised): 36 to 40 s each on 4 vCPUs (AMD EPYC).", "r²SCAN single point, 3 runs (48 atoms, 192 k-points, spin-polarised): 2.1 to 3.4 min each on 16 vCPUs (AMD EPYC), summing to 8.7 min.", "r²SCAN relaxation in a fixed cell, 9 runs (48 atoms, 3×3×3 k-mesh, spin-polarised): from 51 s (4 steps) to 3.0 min (5 steps) on 16 vCPUs (AMD EPYC), summing to 14 min.", "Together these used 6.3 vCPU-hours.", "Its runs, timed or not, include those on the perfect crystal, but not any shared ones behind its elements' energies and its competing phases."]}}